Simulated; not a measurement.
{"formula": "Gd(NO3)(OH)2", "space_group": "P2_1", "property": "relaxed structure and ground state", "method": {"name": "rVV10", "program": "VASP 6.6.1", "in_general": "The crystal is relaxed with density functional theory in VASP, a plane-wave PAW code, using rVV10, a nonlocal van der Waals functional, with spin. DFT starts from a learned potential's guess (PET-MAD or PET-OMat) where that lies near the starting structure, and from the starting structure too where the guess goes far. A few collinear magnetic orders are tried wherever a moment survives, and the relaxation keeps the starting symmetry unless such an order lowers it. All this is at 0 K, for perfectly ordered crystals, without zero-point energy, spin–orbit coupling or a Hubbard U. VASP gives the energies, forces and stresses, and our own optimiser moves the atoms and the cell, with the stress corrected for the finite cutoff."}, "caution": "Some of these results are doubtful; see the notes after them.", "structure": {"cell": {"a": 6.344, "b": 3.754, "c": 7.719, "beta": 96.99}, "sites": [["Gd", "2a", 0.2363, 0, 0.4064], ["N", "2a", 0.2802, 0.3799, 0.0667], ["H", "2a", 0.0977, 0.9976, 0.7624], ["H", "2a", 0.3351, 0.4791, 0.6923], ["O", "2a", 0.0222, 0.0054, 0.6442], ["O", "2a", 0.1554, 0.1167, 0.0742], ["O", "2a", 0.3137, 0.5185, 0.9278], ["O", "2a", 0.374, 0.4979, 0.2143], ["O", "2a", 0.3771, 0.4939, 0.5748]], "relaxed_in": "rVV10", "starting_structure": "a measured one from the Crystallography Open Database", "before_relaxation": {"space_group": "P2_1", "cell": {"a": 6.355, "b": 3.723, "c": 7.749, "beta": 96.92}, "sites": [["Gd", "2a", 0.2369, 0, 0.4086], ["N", "2a", 0.2769, 0.3697, 0.0728], ["H", "2a", 0.0838, 0.9987, 0.7533], ["H", "2a", 0.3261, 0.4976, 0.6797], ["O", "2a", 0.02, 0.0097, 0.6403], ["O", "2a", 0.1529, 0.1111, 0.0842], ["O", "2a", 0.3104, 0.5017, 0.9319], ["O", "2a", 0.371, 0.4787, 0.2138], ["O", "2a", 0.3785, 0.5037, 0.5749]]}}, "values": {"volume_Å3_per_atom": 10.14, "density_g_per_cm3": 4.61, "formation_energy_eV_per_atom": -1.609, "band_gap_eV": 3.19, "least_direct_gap_eV": 3.29, "magnetic_order": "ferromagnetic", "net_spin_moment_μB_per_formula_unit": 7.0, "largest_atomic_spin_moment_μB": 6.84}, "measured": ["Measured at an unlisted temperature: a = 6.355 Å, b = 3.723 Å, c = 7.749 Å and β = 96.92° (Song et al., Chemistry of Materials, 2017; COD 4002700). The relaxed volume is 0.2% larger. In the measured cell, the relaxed fractional coordinates put every atom but H within 0.09 Å of its measured place, and every H within 0.14 Å. A measured place of H is often rough, above all where it was found with X-rays, which hardly see H and put it too near the atom that it is bonded to."], "notes_on_the_results": {"notes": ["Relaxed Gd(NO₃)(OH)₂: space group P2_1, 18 atoms in the primitive cell, 10.14 Å³ per atom, 4.61 g/cm³", "Neighbours: Gd has 9 O at 2.38 to 2.61 Å. N has 3 O (1 at 1.23, 1 at 1.27 and 1 at 1.30 Å). H1 has 1 O at 0.98 Å, and faces 1 O at 2.43 Å (O–H···O 156°). H2 has 1 O at 0.98 Å, and faces 1 O at 1.85 Å (O–H···O 166°). O1 and O5 have 1 H at 0.98 Å and 3 Gd at 2.38 to 2.51 Å. O2 has 1 N at 1.27 Å and 1 Gd at 2.59 Å. O3 has 1 N at 1.23 Å. O4 has 1 N at 1.30 Å and 2 Gd at 2.60 and 2.61 Å. The shortest Gd–Gd distance is 3.75 Å.", "The strongest bonds, judged by their lengths, form layers, and the shortest contact between those is H–O at 1.85 Å. Between atoms other than H it is O–O at 2.80 Å.", "DFT ends in this structure both from the starting structure and from a learned potential's guess.", "Formation energy: −1.609 eV per atom, from hcp Gd (space group P6_3/mmc, antiferromagnetic in rVV10, unlike the real metal), N₂ molecules, H₂ molecules and O₂ molecules.", "Magnetism: undecided, since the lowest states are too close to rank with confidence. One has opposed spins and no net moment, and the results here are for another, which is ferromagnetic, with a net moment of 7.00 μB per formula unit (μ₀M = 0.894 T). The moments within atomic spheres, whose radii are about 0.4 of each atom's shortest bond and so grow with it, are Gd 6.84 μB.", "No state is clearly lower than this one, of those found from ten collinear starts. On the structure relaxed from parallel spins, rougher runs with fewer k-points give the states these energies in meV per Gd, by the share of Gd–Gd pairs that are opposed: all at 3.75 Å, half at 3.95 Å and all at 6.34 Å, −6.6; all at 3.75 Å, half at 3.95 Å and none at 6.34 Å, −2.2; none at 3.75 Å, all at 3.95 Å and none at 6.34 Å, −1.2; none at 3.75 Å, half at 3.95 Å and all at 6.34 Å, −0.6; parallel, 0. With each relaxed and with the full k-points, the best other state lies 1.6 meV per Gd lower. That is within these runs' error, and here parallel spins are shown. The gap depends on the order: in rVV10 and on the same k-points, the other state, with opposed spins and no net moment, has a gap that is 0.08 eV wider. The list leaves out further states, from −0.1 up.", "Band gap (rVV10): 3.19 eV, from the top of the valence bands at a point near k = (0.47, 0.38, −0.08) in the majority spin to the bottom of the conduction bands at a point near k = (0, 0.43, 0) in the other. The least direct gap within one spin is 3.29 eV, at a point near k = (0.45, 0.41, −0.07). Here k is in the reciprocal axes of the conventional cell."]}, "run_times": {"this_calculation": ["VASP, rVV10 single point, 17 runs (spin-polarised): from 38 s (18 atoms, 30 k-points, light settings) to 25 min (36 atoms, 60 k-points) on 32 vCPUs, summing to 55 min.", "The learned potential PET-OMat, finite-difference Hessian to precondition DFT's relaxation, 4 runs: from 13 s (18 atoms) to 22 s (36 atoms) on 4 vCPUs (AMD EPYC), summing to 63 s.", "VASP, rVV10 relaxation, 6 runs (spin-polarised): from 7.3 min (18 atoms, 24 k-points, 7 steps) to 29 min (36 atoms, 60 k-points, 3 steps) on 32 vCPUs, summing to 86 min.", "VASP, rVV10 single point with band energies (18 atoms, 120 k-points, bands at 175 k-points, spin-polarised): 6.3 min on 32 vCPUs (Intel Xeon).", "Together these used 78 vCPU-hours."]}}